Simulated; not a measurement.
{"formula": "C14H10N8S2", "space_group": "P-1", "property": "refractive index and optical absorption", "method": {"name": "r²SCAN+rVV10 by independent particles, moved to HSE06's gap, without excitons, local fields, phonons or spin–orbit coupling", "program": "dft", "known_error": "In our tests on three crystals of molecules or rare-gas atoms the refractive index was 6 to 9% too high, partly because their relaxed cells are denser than the measured ones."}, "notes": ["Local fields, which are strong in a molecule or a molecular ion, would lower the index most along its bonds, and can halve the birefringence.", "The onsets rest on HSE06's gap, which is too narrow in such crystals, and leave out excitons, which lower a real edge and so take back much of that error, or reverse it. In our two tests, that gap lay 0.3 and 0.4 eV above the measured edge of absorption.", "Coordinates of k are in the reciprocal axes of the conventional cell.", "The remaining notes are on the crystal's structure and ground state.", "In a crystal of molecules, the gap in r²SCAN+rVV10 was typically 35 to 45% narrower than by G₀W₀ in our tests."], "values": {"refractive_index_at_long_wavelengths": 1.86, "electronic_permittivity": 3.46, "refractive_index_at_589_nm": 1.91, "refractive_index_at_589_nm_by_polarisation": {"at 28° from c": 1.77, "at 42° from a": 1.87, "at 23° from b": 2.07}, "birefringence_at_long_wavelengths": 0.265, "birefringence_at_589_nm": 0.298, "abbe_number": 23, "onset_of_direct_absorption_at_1_per_μm_eV": 4.01, "onset_above_band_gap_eV": 0.14, "onset_of_direct_absorption_at_10_per_μm_eV": 4.72, "direct_absorption_at_589_nm_per_μm": 0, "efficiency_of_an_ideal_solar_cell_0.5_μm_thick_by_direct_absorption_percent": 0.0}, "structure": {"cell": {"a": 7.149, "b": 9.24, "c": 11.613, "alpha": 81.54, "beta": 89.99, "gamma": 73.3}, "sites": [["C", "2i", 0.0009, 0.4025, 0.3761], ["C", "2i", 0.0317, 0.4443, 0.6689], ["C", "2i", 0.119, 0.6231, 0.3323], ["C", "2i", 0.1701, 0.6306, 0.0234], ["C", "2i", 0.1864, 0.319, 0.4219], ["C", "2i", 0.1909, 0.0459, 0.4169], ["C", "2i", 0.2137, 0.7685, 0.9983], ["C", "2i", 0.2403, 0.5159, 0.9556], ["C", "2i", 0.3029, 0.5381, 0.3801], ["C", "2i", 0.3263, 0.7898, 0.9033], ["C", "2i", 0.3383, 0.3844, 0.4257], ["C", "2i", 0.353, 0.5394, 0.861], ["C", "2i", 0.3945, 0.6778, 0.8331], ["C", "2i", 0.464, 0.0357, 0.1577], ["H", "2i", 0.115, 0.6517, 0.623], ["H", "2i", 0.0826, 0.6125, 0.0973], ["H", "2i", 0.0927, 0.7425, 0.2958], ["H", "2i", 0.1747, 0.3762, 0.7051], ["H", "2i", 0.162, 0.8577, 0.0513], ["H", "2i", 0.2086, 0.4075, 0.9756], ["H", "2i", 0.4094, 0.4489, 0.8094], ["H", "2i", 0.4192, 0.5917, 0.381], ["H", "2i", 0.476, 0.6994, 0.7573], ["H", "2i", 0.4808, 0.3147, 0.462], ["N", "2i", 0.2217, 0.1612, 0.4668], ["N", "2i", 0.236, 0.0654, 0.8889], ["N", "2i", 0.2464, 0.9186, 0.4932], ["N", "2i", 0.3012, 0.102, 0.5748], ["N", "2i", 0.3126, 0.9582, 0.5895], ["N", "2i", 0.3199, 0.1711, 0.8617], ["N", "2i", 0.37, 0.9317, 0.8771], ["N", "2i", 0.4935, 0.8865, 0.1675], ["S", "2i", 0.092, 0.0561, 0.2773], ["S", "2i", 0.2474, 0.1765, 0.1765]], "relaxed_in": "r²SCAN+rVV10", "starting_structure": "a measured one from the Crystallography Open Database"}, "ground_state": {"method": "r²SCAN+rVV10", "program": "dft", "energy_above_hull_meV_per_atom": 326, "magnetic_order": "none"}, "notes_on_the_results": {"notes": ["Every transition is moved up by 0.85 eV, which makes the least direct gap 3.91 eV, as in HSE06. The band gap in HSE06 is 3.88 eV, and without phonons nothing is absorbed between the two.", "The transition across r²SCAN+rVV10's least direct gap, at the zone-boundary point k = (0.5, 0.5, 0), is forbidden or nearly so: its Kane energy 2|p|²/m is under 0.01 eV. The first transition at that point whose mean Kane energy is 1 eV or more lies 1.41 eV higher.", "Some polarisation reaches 1 per μm at 3.98 eV, and at 4.43 eV all of them do, a spread of 0.45 eV. The first polarisation lies at 50° from c and the last at 48° from c, 48° apart.", "Up to 11 eV, the mean ε₂, smoothed by 0.1 eV, has a peak of 6.0 at 6.3 eV."]}, "run_times": {"this_property": ["HSE06 single point with band energies (68 atoms, 8 k-points, bands at 4 k-points): 42 s on 32 vCPUs (Intel Xeon).", "r²SCAN+rVV10 single point with independent-particle optics (68 atoms, 24 k-points, 12-point k-mesh for the optics, 289 bands, k·p interpolation between the k-points): 64 s on 16 vCPUs (Intel Xeon).", "r²SCAN+rVV10 single point with independent-particle optics (68 atoms, 24 k-points, 1 k-point for the optics, 97 empty bands): 55 s on 16 vCPUs (Intel Xeon).", "Together these used 54 vCPU-minutes."]}}